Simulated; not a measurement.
{"formula": "AlMo4S8", "space_group": "F-43m", "property": "orbital make-up of the electronic states", "method": {"name": "r²SCAN, with Löwdin's projections of the states", "program": "our DFT code", "known_error": "In our tests on 61 crystals, our DFT code and VASP agreed within 0.05 eV on a centre and 1 point on a share nine times in ten, but another choice of orbitals often changes a share by 10 to 60% of itself, and typically moves a centre by 0.1 eV, or by 0.3 for an early metal's d and 0.7 for a metal's p."}, "notes": ["Our DFT code projects the states on free atoms' orbitals, made orthogonal by Löwdin's method, and our own script averages over energy, so counts and shares are approximate.", "A shell's centre is the mean energy of the middle 80% of its filled states, over all its element's atoms, and its marks are the means around their 10% and 90% points. Its count includes its share of the bonds, so a formally empty shell has one too.", "Energies are from the valence-band top, and states are counted down to −17 eV. A shell may have gaps between its marks, so its centre is a mean and needn't be a level. Weight in a distant band can pull a mark far out, and the centre too.", "The shares of the highest filled and the lowest empty state are means over any states that are degenerate with them. Those within 0.3 eV can differ, since a flatter band nearby can outweigh that state.", "The rest of the states lies in shells that aren't named, such as most elements' outer s, or in no orbital, as between the atoms. Most metals' empty p shells aren't projected on, so their neighbours' counts and shares take in part of that weight.", "The remaining notes are on the crystal's structure and ground state.", "r²SCAN can choose the wrong magnetic order, or give one to a crystal that really has none."], "caution": "The crystal's structure or ground state is in some doubt; see the notes after the results.", "values": {"filled_shells": {"Al 3p": {"electrons_per_atom": 1.6, "centre_eV": null, "lower_mark_eV": null, "upper_mark_eV": -2.3}, "Mo 4d": {"electrons_per_atom": 5.1, "centre_eV": -2.89, "lower_mark_eV": null, "upper_mark_eV": -0.3}, "S 3p": {"electrons_per_atom": 4.4, "centre_eV": -3.73, "lower_mark_eV": -5.9, "upper_mark_eV": -1.8}}, "shares_within_0.3_eV_of_the_valence_band_top_percent": {"Mo 4d": 79, "S 3p": 16, "the rest": 5}, "shares_within_0.3_eV_of_the_conduction_band_bottom_percent": {"Mo 4d": 81, "S 3p": 14, "Al 3p": 1, "the rest": 5}, "shares_of_the_highest_filled_state_percent": {"Mo 4d": 79, "S 3p": 19, "the rest": 2}, "shares_of_the_lowest_empty_state_percent": {"Mo 4d": 79, "S 3p": 11, "Al 3p": 3, "the rest": 6}, "other_spins_edge_below_the_valence_band_top_eV": 0.09, "other_spins_edge_above_the_conduction_band_bottom_eV": 1.05, "top_and_bottom_have_opposite_spins": false}, "structure": {"cell": {"a": 9.786}, "sites": [["Al", "4a", 0, 0, 0], ["Mo", "16e", 0.3984, 0.3984, 0.3984], ["S", "16e", 0.134, 0.134, 0.134], ["S", "16e", 0.6332, 0.6332, 0.6332]], "relaxed_in": "r²SCAN", "starting_structure": "a measured one from the Crystallography Open Database"}, "ground_state": {"method": "r²SCAN", "program": "our DFT code", "energy_above_hull_meV_per_atom": 0, "magnetic_order": "ferromagnetic", "kind_of_order_is_decided_in_this_method": false}, "notes_on_the_results": {"notes": ["Part of Al 3p lies far down, among the s bands, which pull its lower mark down to −13.8 eV, and can pull its centre too, which comes out at −7.63 eV, so neither is given as a value.", "Part of Mo 4d lies far down, among the s bands, which pull its lower mark down to −7.7 eV, so that isn't given as a value.", "The remaining notes are on the crystal's structure and ground state.", "The magnetic order is undecided, since the lowest states are too close to rank with confidence.", "A distortion to a lower symmetry strains the crystal by up to 1.2% and shifts atoms by up to 0.05 Å, which is averaged out in the structure that is given.", "In r²SCAN, a gap as narrow as this crystal's is often half the real one, or less."]}, "run_times": {"this_property": ["Our DFT code, r²SCAN single point with density of states (13 atoms, 5×5×5 k-mesh, 10×10×10 k-mesh for the density of states, spin-polarised): 72 s on 16 vCPUs (AMD EPYC)."]}}